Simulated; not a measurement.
{"formula": "TaRuIrPt", "space_group": "Pmmm", "property": "Bader charges", "method": {"name": "r²SCAN, with Bader's analysis of the density", "program": "our DFT code", "known_error": "In our tests on over 100 crystals, our DFT code's and VASP's mean charges of an element differed by 0.01 e in the median, and by about 0.3 e at most, in perchlorates, where our DFT code's match a calculation with all the electrons."}, "notes": ["A Bader charge is not an oxidation state: in a salt it's usually smaller, and in an alloy it also counts how the atoms share the space.", "Our own script averages the atoms' charges, and gives any maximum of the density on a bond between two like atoms of a non-metal or metalloid to those atoms.", "Electrons between the atoms, as in an electride, count as an atom's unless the density has a maximum there.", "The values leave out spin–orbit coupling."], "values": {"mean_charges_e": {"Ta": 1.7, "Ru": -0.17, "Ir": -0.71, "Pt": -0.83}, "mean_basin_volumes_Å3": {"Ta": 11.6, "Ru": 14.4, "Ir": 16.7, "Pt": 16.8}}, "structure": {"cell": {"a": 3.826, "b": 3.909, "c": 3.974}, "sites": [["Ta", "1a", 0, 0, 0], ["Ru", "1f", 0.5, 0.5, 0], ["Ir", "1d", 0.5, 0, 0.5], ["Pt", "1g", 0, 0.5, 0.5]], "relaxed_in": "r²SCAN", "starting_structure": "a calculated one from the Alexandria database"}, "ground_state": {"method": "r²SCAN", "program": "our DFT code", "energy_above_hull_meV_per_atom": 1, "magnetic_order": "none"}, "run_times": {"this_property": ["Our DFT code, r²SCAN single point with Bader charges (4 atoms, 3,456 k-points): 26 s on 4 vCPUs (AMD EPYC)."]}}